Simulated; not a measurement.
{"formula": "LaNiO3", "space_group": "R-3c", "property": "relaxed structure and formation energy", "method": {"name": "r²SCAN+U (U = 2.4 eV on Ni)", "program": "dft", "known_error": "On oxides and halides with a U in our tests, it missed measured formation enthalpies by 0.03 eV per atom and volumes by 1% on average. Its competing phases and elements may have used any of our builds. Put on one zero, their energies agreed within 0.13 meV per atom in nine of ten, but about one magnetic run in fifty ended in another state."}, "notes": ["The hull is built from a list of measured and predicted phases of these elements, in the same method. Most of those were relaxed by a learned potential and then loosely by DFT, which in a few left the potential's cell as it was.", "The energies of the metals with a U, and of O₂, F₂ and Cl₂, each have a shift that is fitted to measured formation enthalpies.", "The states at the Fermi level are averaged over about 0.1 eV.", "The formation energy is relative to double hcp La, Ni's fitted energy and O₂'s fitted energy.", "r²SCAN+U can choose the wrong magnetic order, or give one to a crystal that really has none."], "caution": "Some of these results are doubtful; see the notes after them.", "structure": {"cell": {"a": 5.482, "c": 13.121}, "sites": [["La", "6a", 0, 0, 0.25], ["Ni", "6b", 0, 0, 0], ["O", "18e", 0.4462, 0, 0.25]], "relaxed_in": "r²SCAN+U (U = 2.4 eV on Ni)", "before_relaxation": {"source": "a calculated one from the Materials Project", "space_group": "P-1", "cell": {"a": 5.424, "b": 5.424, "c": 5.434, "alpha": 61.3, "beta": 61.15, "gamma": 61.63}, "sites": [["La", "2i", 0.2471, 0.2525, 0.2484], ["Ni", "1a", 0, 0, 0], ["Ni", "1h", 0.5, 0.5, 0.5], ["O", "2i", 0.1842, 0.7433, 0.3038], ["O", "2i", 0.2264, 0.697, 0.8147], ["O", "2i", 0.3127, 0.1694, 0.7639]]}}, "values": {"formation_energy_eV_per_atom": -2.478, "energy_above_hull_meV_per_atom": 0, "band_gap_eV": 0.0, "states_at_fermi_level_per_eV_per_atom": 0.13, "unenhanced_sommerfeld_coefficient_mJ_per_K2_per_mol_of_atoms": 0.31, "density_g_per_cm3": 7.17, "volume_Å3_per_atom": 11.38, "magnetic_order": "ferromagnetic", "kind_of_order_is_decided_in_this_method": true, "net_moment_μB_per_formula_unit": 1.0, "dimensions_of_bonding": 3, "is_polar": false, "nearest_neighbours_Å": {"Ni–O": 1.95, "La–O": 2.45}, "neighbours": {"La": "12 O (3 at 2.45, 6 at 2.72 and 3 at 3.04 Å) [distorted LaO₁₂ cuboctahedron]", "Ni": "6 O at 1.95 Å [NiO₆ octahedron]", "O": "2 Ni at 1.95 Å (163° apart) and 4 La (1 at 2.45, 2 at 2.72 and 1 at 3.04 Å)"}, "shortest_distances_of_other_pairs_Å": {"La–Ni": 3.28, "La–La": 3.85, "Ni–Ni": 3.85}, "lowest_mixture_of_other_formulas": [{"formula": "La2O2(O2)", "space_group": "C2/m", "share_of_atoms": 0.36, "formation_energy_eV_per_atom": -3.24, "structure_is_by_analogy": true}, {"formula": "La4Ni3O10", "space_group": "Cmce", "share_of_atoms": 0.34, "formation_energy_eV_per_atom": -2.717, "structure_is_from": "the Materials Project"}, {"formula": "Ni7O8", "space_group": "Fm-3m", "share_of_atoms": 0.3, "formation_energy_eV_per_atom": -1.166, "structure_is_from": "our own calculations"}], "energy_above_that_mixture_meV_per_atom": -39}, "measured": ["Measured at an unlisted temperature: a = 5.453 Å and c = 13.101 Å (García-Muñoz et al., Physical Review B, 1992; COD 1000308). The relaxed volume is 1.2% larger. In the measured cell, the relaxed fractional coordinates put every atom within 0.04 Å of its measured place.", "Measurements find no magnetic order, down to 4 K, by beta-detected NMR, on a single crystal (Karner et al., arXiv:1906.07878, 2019).", "The measured bulk modulus is about 188 GPa, at room temperature (quoted by Masys and Jonauskas, arXiv:1501.07722, 2015).", "The measured Debye temperature is 465 K, from the low-temperature heat capacity, on a single crystal (Zhang et al., arXiv:1705.00570, 2017).", "The measured mean linear thermal expansion is 13.7 × 10⁻⁶/K, a mean over that range, from 298 to 1,223 K, by dilatometry, on a porous polycrystal (Yaremchenko et al., ECS Transactions, 2019).", "The measured resistivity is 125 μΩ cm, at 300 K, by a four-probe method, on a single crystal (Zhang et al., arXiv:1705.00570, 2017).", "The measured Sommerfeld coefficient is 11.7 mJ/K² per mole of formula units, on a single crystal (quoted by Zhang et al., Nature Communications, 2020).", "Measured: Sommerfeld coefficient 2.34 mJ/(K² mol of atoms) (on a single crystal).", "Measured: density 7.219 g/cm³ (rhombohedral).", "Measured: density 7.212 g/cm³ (perovskite, from unit-cell volume).", "Measured: volume 11.25 Å³/atom (diffraction)."], "notes_on_the_results": {"notes": ["DFT reaches this structure both by itself and after a learned potential has taken the relaxation's first steps. No distortion of lower symmetry was looked for, except any that an order of spins or orbitals brings, so the crystal may be unstable against one.", "The crystal's relaxation began in space group P-1 with 10 atoms in the primitive cell, and ended within 0.03 Å of the higher symmetry of space group R-3c.", "Through its 12 O, La shares faces with 6 La and 8 Ni, and corners with 12 La. Through its 6 O, Ni shares faces with 8 La, and corners with 6 Ni (Ni–O–Ni 163°).", "Another structure of this formula, one built by analogy with a form of ErNiO₃, in space group Pnma, lies 1 meV per atom above the crystal, which counts as a tie, and has nearly the same volume.", "The relaxed crystal is itself among the listed phases, one from the Materials Project, and the Materials Project or the COD lists a sample in its space group.", "Occupations of the d shells' natural orbitals, out of 1 for each spin, with U = 2.4 eV on Ni: Ni, majority 1.00 × 3, 0.85 × 2 and minority 1.00, 0.99 × 2, 0.24 × 2.", "The electrons with a U may settle in several states, and this is the lowest that a search found in this cell.", "It has no gap, as the valence and conduction bands overlap, by at least 0.50 eV.", "The crystal comes out as a metal with its U, which suits insulators: a U favours moments, and an order of charges or orbitals that would open a gap can be missed."]}, "run_times": {"relaxation_and_ground_state": ["The learned potential PET-OMat, first guess at the structure, which DFT may not use (10 atoms): 13 s on 4 vCPUs (AMD EPYC).", "r²SCAN+U single point, 25 runs (10 atoms): from 12 s (48 k-points, spin-polarised, light settings) to 81 s (100 k-points, spin-polarised) on 4 vCPUs (AMD EPYC), summing to 9.0 min.", "r²SCAN+U single point, 9 runs (spin-polarised): from 11 s (10 atoms, 6×6×6 k-mesh, light settings) to 92 s (40 atoms, 84 k-points) on 16 vCPUs (AMD EPYC), summing to 5.6 min.", "r²SCAN+U search for the lowest filling of the orbitals, 4 runs (10 atoms, 3×3×3 k-mesh, spin-polarised, light settings): 15 to 35 s each on 4 vCPUs (AMD EPYC), summing to 1.8 min.", "r²SCAN+U relaxation, 10 runs (spin-polarised): from 11 s (10 atoms, 5×5×5 k-mesh, 2 steps) to 2.3 min (10 atoms, 9×9×9 k-mesh, 8 steps) on 16 vCPUs (AMD EPYC), summing to 12 min.", "r²SCAN+U single point, 3 runs (spin-polarised, light settings): from 28 s (10 atoms, 6×6×6 k-mesh) to 90 s (40 atoms, 54 k-points) on 16 vCPUs (AMD EPYC), summing to 2.6 min.", "r²SCAN+U single point with band energies, 4 runs (10 atoms, 9×9×9 k-mesh, spin-polarised): from 29 s (bands at 73 k-points) to 70 s (bands at 868 k-points) on 16 vCPUs (AMD EPYC), summing to 2.6 min.", "Together these used 6.8 vCPU-hours."]}}